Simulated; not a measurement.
{"formula": "Ti6Fe5Ru", "space_group": "Immm", "property": "orbital make-up of the electronic states", "method": {"name": "r²SCAN, with Löwdin's projections of the states", "program": "our DFT code", "known_error": "In our tests on 61 crystals, our DFT code and VASP agreed within 0.05 eV on a centre and 1 point on a share nine times in ten, but another choice of orbitals often changes a share by 10 to 60% of itself, and typically moves a centre by 0.1 eV, or by 0.3 for an early metal's d and 0.7 for a metal's p."}, "notes": ["Our DFT code projects the states on free atoms' orbitals, made orthogonal by Löwdin's method, and our own script averages over energy, so counts and shares are approximate.", "A shell's centre is the mean energy of the middle 80% of its filled states, over all its element's atoms, and its marks are the means around their 10% and 90% points. Its count includes its share of the bonds, so a formally empty shell has one too.", "Energies are from the Fermi level, and states are counted down to −12 eV, or −17 for Ti 3d. A shell may have gaps between its marks, so its centre is a mean and needn't be a level. Weight in a distant band can pull a mark far out, and the centre too.", "Densities of states are of both spins, and are converged to about 5%, except beside narrow peaks and in dips. Those at the Fermi level are averaged over about 0.1 eV, so beside a steep edge they take in its tail.", "The rest of the states lies in shells that aren't named, such as most elements' outer s, or in no orbital, as between the atoms. Most metals' empty p shells aren't projected on, so their neighbours' counts and shares take in part of that weight.", "The remaining notes are on the crystal's structure and ground state.", "r²SCAN puts the magnetic metals Cr, Fe and Co too low in energy beside many of their compounds, so one that has been made can seem unstable, most of all where that element is among its competing phases."], "structure": {"cell": {"a": 4.19, "b": 5.926, "c": 12.565}, "sites": [["Ti", "4g", 0, 0.2448, 0], ["Ti", "8l", 0, 0.2525, 0.3312], ["Fe", "2b", 0, 0.5, 0.5], ["Fe", "4i", 0, 0, 0.1666], ["Fe", "4j", 0.5, 0, 0.3321], ["Ru", "2c", 0.5, 0.5, 0]], "relaxed_in": "r²SCAN", "starting_structure": "a calculated one from the Alexandria database"}, "values": {"filled_shells": {"Ti 3d": {"electrons_per_atom": 2.9, "centre_eV": -2.53, "lower_mark_eV": -4.2, "upper_mark_eV": -1.2}, "Fe 3d": {"electrons_per_atom": 7.0, "centre_eV": -2.07, "lower_mark_eV": -3.4, "upper_mark_eV": -1.2}, "Ru 4d": {"electrons_per_atom": 7.4, "centre_eV": -3.28, "lower_mark_eV": -4.5, "upper_mark_eV": -1.6}}, "states_at_the_fermi_level_per_eV_per_atom": 0.19, "mean_states_per_eV_per_atom_in_ranges_from_the_fermi_level": {"−1.5 to 0 eV": 0.78, "−0.3 to 0 eV": 0.17, "0 to 0.3 eV": 0.23, "0 to 1.5 eV": 1.39}, "shares_at_the_fermi_level_percent": {"Ti 3d": 47, "Fe 3d": 29, "Ru 4d": 3, "the rest": 22}, "states_at_the_fermi_level_per_eV_per_atom_of_its_element": {"Ti 3d": 0.17, "Fe 3d": 0.13, "Ru 4d": 0.068}}, "ground_state": {"method": "r²SCAN", "program": "our DFT code", "energy_above_hull_meV_per_atom": 11, "magnetic_order": "none"}, "notes_on_the_results": {"notes": ["Within 1.5 eV of the Fermi level the density of states, per eV and atom and averaged over about 0.1 eV, is highest (2.59) at the lower end of that range. Within 1.5 eV of the Fermi level it is lowest (0.16) at −0.05 eV."]}, "run_times": {"this_property": ["Our DFT code, r²SCAN single point with density of states (12 atoms, 9×9×9 k-mesh, 17×17×17 k-mesh for the density of states): 68 s on 16 vCPUs (AMD EPYC)."]}}